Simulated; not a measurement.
{"series": "Loss of CO from MCp(CO)(OH2) as a neutral molecule, in the gas", "what_changes": "the central atom, M", "about": "These values are gathered from the members' own records, and the series may have further members that aren't given here. A pair of members is compared in the methods that have both. The methods disagree on it if two put it in opposite orders, each by more than any stated margin, and it's otherwise too close to tell if one is within that margin. Signs are counted likewise. A percentage is null where the mean size is within the margin. Agreement between methods doesn't show that they're right.", "quantities": [{"quantity": "the reaction's enthalpy at 298 K, in kJ/mol", "methods_and_checks": ["Single points, in Gaussian bases, on PBE0-D3(BJ) structures, with shared vibrational and spin–orbit terms. CCSD(T) is in a triple-zeta basis, with MP2's correction to quadruple zeta. A member may never have been made. The check that follows covers only the members that are marked as within it. On 25 measured binding enthalpies of neutral ligands (mostly CO on transition metals, and amines and ethers on group 13), ωB97M-V is off by a mean of 13 kJ/mol (12%), and misses the marks that were set beforehand."], "members": [{"member": "CoCp(CO)(OH2)", "note": "It's within the check. The methods disagree on the spin of CoCp(CO)(OH2): the broken-symmetry singlet (a mixture of spins, with ⟨S²⟩ = 0.60 in ωB97M-V) is lower in ωB97M(2). Every value is for the triplet. CCSD(T) is unsure for CoCp(OH2), whose T1 diagnostic is 0.041.", "ωB97M-V": 121.9, "PBE0-D3(BJ)": 151.8, "r²SCAN-D4": 188.7, "ωB97M(2)": 152.7, "CCSD(T)": 137.7}, {"member": "RhCp(CO)(OH2)", "note": "ωB97M-V's reaction energy is 27 kJ/mol below CCSD(T)'s 224 (both electronic), so the main value is unsure.", "ωB97M-V": 188.0, "PBE0-D3(BJ)": 218.1, "r²SCAN-D4": 242.8, "ωB97M(2)": 226.6, "CCSD(T)": 214.7}, {"member": "IrCp(CO)(OH2)", "ωB97M-V": 258.6, "PBE0-D3(BJ)": 291.1, "r²SCAN-D4": 301.1, "ωB97M(2)": 285.8, "CCSD(T)": 272.2}], "agreement": {"margin": 4.0, "all methods": {"on_each_member's_sign": {"agree": 3, "disagree": 0}, "on_each_pair's_order": {"agree": 3, "disagree": 0}}, "PBE0-D3(BJ) against ωB97M-V": {"on_each_member's_sign": {"agree": 3, "disagree": 0}, "on_each_pair's_order": {"agree": 3, "disagree": 0}, "mean_difference": 30.8, "mean_absolute_difference_as_percent_of_the_mean_size": 16.3, "mean_absolute_difference_in_changes_between_members_as_percent_of_their_mean_size": 1.9}, "r²SCAN-D4 against ωB97M-V": {"on_each_member's_sign": {"agree": 3, "disagree": 0}, "on_each_pair's_order": {"agree": 3, "disagree": 0}, "mean_difference": 54.7, "mean_absolute_difference_as_percent_of_the_mean_size": 28.9, "mean_absolute_difference_in_changes_between_members_as_percent_of_their_mean_size": 17.8}, "ωB97M(2) against ωB97M-V": {"on_each_member's_sign": {"agree": 3, "disagree": 0}, "on_each_pair's_order": {"agree": 3, "disagree": 0}, "mean_difference": 32.2, "mean_absolute_difference_as_percent_of_the_mean_size": 17.0, "mean_absolute_difference_in_changes_between_members_as_percent_of_their_mean_size": 8.3}, "CCSD(T) against ωB97M-V": {"on_each_member's_sign": {"agree": 3, "disagree": 0}, "on_each_pair's_order": {"agree": 3, "disagree": 0}, "mean_difference": 18.7, "mean_absolute_difference_as_percent_of_the_mean_size": 9.9, "mean_absolute_difference_in_changes_between_members_as_percent_of_their_mean_size": 9.6}}}, {"quantity": "the length of the bond that breaks, in Å", "methods_and_checks": ["Relaxed in PBE0-D3(BJ), in the DFT code. On 33 measured gas-phase bond lengths, PBE0-D3(BJ) is off by a mean of 0.009 Å (0.5%), and passes the marks that were set beforehand."], "members": [{"member": "CoCp(CO)(OH2)", "PBE0-D3(BJ)": 1.779}, {"member": "RhCp(CO)(OH2)", "PBE0-D3(BJ)": 1.81}, {"member": "IrCp(CO)(OH2)", "PBE0-D3(BJ)": 1.809}]}]}